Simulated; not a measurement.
{"material": "amorphous Y₇₁Si₂₉ oxide", "nominal_atomic_percent": {"O": 62.19, "Si": 10.96, "Y": 26.84}, "how_its_cells_were_made": "The learned potential PET-MAD-S 1.6 cooled 6 melts of about 100 atoms (starting temperature 3700 to 4200 K) at 82 to 92 K/ps, with its pressure corrected to DFT's, to 45% of their starting temperature, and then to 300 K in a few ps. VASP, in r²SCAN+rVV10 without spin, then relaxed each glass's atoms and volume at 0 K. Springs kept the hot anions from pairing. So fast a quench leaves more disorder than a real glass has, and the composition may really crystallise or unmix.", "cell": "Number 4 of 6. One cell's values scatter about the glass's.", "atoms_in_the_cell": {"O": 64, "Si": 11, "Y": 28}, "structure": {"method": "A learned potential's quench, last relaxed in r²SCAN+rVV10 by our DFT code.", "cubic_cell_side_angstrom": 11.102, "positions_angstrom": {"O": [[6.12, 6.07, 3.04], [5.77, 3.84, 0.3], [8.17, 10.15, 3.68], [6.3, 2.56, 6.8], [11.07, 1.57, 10.48], [0.57, 8.15, 6.01], [7.95, 0.52, 9.18], [2.91, 3.4, 1.2], [0.39, 9.17, 10.26], [8.52, 6.03, 9.18], [1.9, 0.34, 8.18], [2.64, 7.44, 8.92], [7.82, 4.46, 7.26], [5.42, 4.57, 8.55], [8.02, 5.33, 1.22], [6.37, 7.58, 7.29], [10.73, 10.88, 1.22], [5.19, 10.01, 8.75], [3.75, 3.32, 6.08], [5.92, 9.36, 2.28], [7.41, 10.72, 6.84], [8.37, 7.44, 2.95], [6.48, 8.52, 4.75], [2.95, 9.51, 6.86], [7.13, 2.36, 4.26], [9.96, 1.42, 4.37], [9.52, 1.46, 7.3], [7.92, 10.86, 0.69], [3.18, 6.04, 0.22], [10.3, 4.25, 7.98], [10.76, 6.37, 4.2], [4.64, 1.72, 9.73], [8.23, 2.42, 1.5], [1.26, 2.7, 6.48], [10.58, 4.02, 5.1], [8.51, 8.55, 10.2], [10.48, 4.53, 2.42], [3.1, 1.63, 3.36], [5.1, 10.91, 0.27], [5.49, 10.79, 4.35], [5.62, 5.12, 6.03], [4.01, 7.45, 5.64], [0.43, 7.3, 1.24], [2.4, 3.48, 8.6], [2.04, 3.97, 3.57], [4.23, 0.59, 6.66], [0.45, 9.33, 3.43], [8.38, 4.81, 4.13], [6.47, 7.25, 0.85], [3.14, 9.28, 2.75], [2.24, 5.28, 6.62], [9.0, 7.18, 6.06], [3.46, 8.65, 0.1], [9.74, 10.03, 8.05], [5.01, 6.97, 9.77], [2.82, 6.59, 3.13], [5.62, 1.7, 2.16], [8.36, 3.59, 9.82], [10.69, 7.24, 8.33], [0.31, 2.11, 1.92], [4.58, 3.78, 3.42], [1.84, 0.17, 5.39], [2.13, 0.34, 0.65], [0.12, 4.99, 10.9]], "Si": [[3.22, 3.14, 2.76], [10.01, 4.97, 3.88], [2.47, 3.67, 6.97], [7.37, 6.58, 2.06], [8.68, 0.14, 7.72], [8.84, 4.53, 8.6], [2.68, 0.04, 6.75], [6.61, 9.74, 3.71], [0.64, 1.02, 0.8], [6.18, 4.12, 7.18], [3.48, 7.28, 10.3]], "Y": [[0.31, 2.27, 8.37], [4.37, 7.58, 2.09], [5.89, 0.9, 8.18], [6.69, 5.51, 10.45], [8.75, 2.75, 5.56], [4.26, 0.01, 2.25], [4.4, 6.56, 7.62], [9.61, 10.43, 10.42], [8.47, 8.01, 7.99], [1.37, 5.43, 1.72], [9.88, 8.41, 4.29], [7.14, 6.52, 5.16], [10.44, 7.0, 10.5], [5.3, 9.37, 6.44], [0.94, 8.9, 8.09], [9.85, 3.56, 0.58], [3.5, 10.79, 9.96], [6.73, 3.71, 2.58], [6.55, 9.3, 11.08], [5.1, 1.89, 4.85], [3.83, 3.68, 10.36], [11.07, 6.04, 6.48], [1.25, 9.21, 1.4], [9.04, 0.7, 2.57], [3.59, 5.36, 4.73], [0.89, 2.06, 4.36], [6.53, 1.58, 0.25], [2.18, 8.84, 4.72]]}}, "density": {"method": "The volume that VASP's r²SCAN+rVV10 gave after the learned potential's quench.", "known_error": "It was 4% from the measured density (root mean square) in 45 oxide glasses and dense films.", "g_per_cm3": 4.64}, "thermal_conductivity": {"method": "Calculated by the harmonic theory of Allen and Feldman, in r²SCAN+rVV10 without spin, by our plane-wave PAW DFT code. That relaxed the cell's atoms again at its volume, to 0.003 eV/Å, and found its force constants by perturbation theory, at 500 eV and Γ. They were interpolated to 4×4×4 wavevectors, with the long-ranged forces of the Born charges. A mode's diffusivity sums its couplings to the others by the heat flux, and we gave that sum's delta function a Gaussian's standard deviation of 1.1 meV, which is four spacings of the lower half of the modes. The modes have Bose–Einstein statistics, and the structure is frozen at every temperature. Anharmonicity, the long free paths of sound waves, any electrons' heat and a film's interfaces are left out.", "known_error": "It usually reads low, and it failed its check on films. For about 55 bulk oxide glasses at room temperature, it gave a median 0.8 of the measured value, and 0.65 to 1.1 for eight in ten. About a quarter of those were measured as diffusivities, which we multiplied by our own heat capacities. For 19 oxide and nitride films the median was 0.8 too, but that range was 0.5 to 1.6, and it predicted the changes between one laboratory's films no better than assuming none. In–Zn and In–Ga–Zn oxides read 0.45 to 0.75, and no oxide of Hf or Zr could be checked. Other temperatures are nearly unchecked, and the cold values can be much lower still, as Si₃N₄'s was at 100 K.", "at_300_k_w_per_m_k": 0.795, "along_x_y_and_z_at_300_k_w_per_m_k": [0.757, 0.772, 0.857], "by_temperature_w_per_m_k": {"100 K": 0.438, "150 K": 0.586, "200 K": 0.684, "250 K": 0.75, "300 K": 0.795, "400 K": 0.852, "500 K": 0.883, "600 K": 0.902}}, "dielectric_response": {"method": "Perturbation theory in r²SCAN+rVV10 by our DFT code, on a shifted 2×2×2 mesh, with the ions' part from the harmonic modes at Γ. One soft mode can dominate that part in a cell.", "known_error": "These weren't themselves checked against measurements. In 356 oxide cells both constants were a median 2% above those of a method in VASP, whose static constant erred by about 25% against measured oxides. That one was 1.6 to 1.8 times too high for five of nine films with much La or Zr, and only 0.4 to 0.6 of the four highest measured constants, those of Nb₂O₅, SrTa₂O₆, LaLuO₃ and a bismuth borate.", "electronic_dielectric_constant": 3.52, "static_dielectric_constant": 15.8, "mean_born_charges_e": {"O": -2.15, "Si": 3.1, "Y": 3.71}}, "run_times": ["r²SCAN+rVV10 relaxation, perturbation theory with a field and Allen–Feldman sums in our DFT code (103 atoms): 487 s on 16 vCPUs (AMD EPYC)."]}